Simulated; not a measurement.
{"material": "amorphous Ta₇₂Sr₂₈ oxide", "family": "amorphous high-κ oxides", "design": {"base": "Ta", "second": "Sr", "second_percent": 28, "third": null, "third_percent": 0, "fourth": null, "fourth_percent": 0, "nitrogen": 0}, "nominal_atomic_percent": {"O": 67.53, "Sr": 9.09, "Ta": 23.38}, "method": "One cell of this glass, which learned potentials quenched from the melt and DFT then relaxed. One cell's values scatter about the glass's. Springs kept the hot anions from pairing. So fast a quench leaves more disorder than a real glass has, and the composition may really crystallise or unmix. VASP then calculated the cells in r²SCAN+rVV10 at one k-point, without spin. A cell counts as relaxed if no force is over 0.15 eV/Å. A learned potential proposes how the ions follow a strain or a field, and directions in which it slides are pinned. That can leave one cell's modulus a fifth too high. The moduli are Voigt's averages, an upper bound. Neighbours are counted within 1.32 times the cation's usual distance to its three nearest anions, and their means are over the cations. The mean bond length averages each kind of bond's median. The formation energy is from the elements' crystals and molecules, whose runs had their own cutoff and k-meshes, with no correction. The electrons' responses are plain r²SCAN's. The spectrum is of independent electrons on a finer mesh, with the empty bands raised by HSE06's shift. Tauc's line is fitted where α is 30,000 to 200,000 per cm, and no gap is given where it ends well below the cells' lowest transitions. The index is at 633 nm, from ε∞ in a finite field, with that spectrum's dispersion.", "check_against_measurements": {"summary": "Against measurements on dense films and bulk glasses of oxides and oxynitrides, this method's mean error, and its root-mean-square error in a change, were: density 1% low and 5% (45 cases); Young's modulus 18% low and 21% (29 cases); index 1% high and 3% (34 cases); dielectric constant κ 3% low and 37% (76 cases); Tauc gap 13% low and 23% (31 cases, and 1 with no value). Over amorphous materials of all sorts, they were 1% high and 2% for 50 bond lengths, and 1% high and 13% for 53 coordination numbers. No formation energy or thermal conductivity was compared.", "properties": {"density": {"bar": "met", "least_change_taken_as_resolved": "12%"}, "Young's modulus": {"bar": "missed, with an error in a change of 21% (23% among films), against a bar of 11% and 64% for predicting no change", "least_change_taken_as_resolved": "26%"}, "refractive index": {"bar": "missed, with an error in a change of 4.1% among films, against a bar of 3.5% and 19% for predicting no change", "least_change_taken_as_resolved": "7%"}, "dielectric constant κ": {"bar": "missed, with an error in a change of 37% (45% among films), against a bar of 15% and 90% for predicting no change", "least_change_taken_as_resolved": "57%"}, "Tauc gap": {"bar": "missed, with an error in a change of 23%, against a bar of 9% and 39% for predicting no change", "least_change_taken_as_resolved": "26%"}, "mean bond length": {"bar": "missed, with an error in a change of 2.7% among films, against a bar of 2% and 22% for predicting no change", "least_change_taken_as_resolved": "4%"}, "mean coordination number": {"bar": "missed, with an error in a change of 13% (15% among films), against a bar of 10% and 69% for predicting no change", "least_change_taken_as_resolved": "17%"}}}, "atoms_in_the_cell": {"O": 69, "Sr": 9, "Ta": 24}, "density_g_per_cm3": 7.198, "youngs_modulus_gpa": 80.085, "mean_coordination": 6.485, "mean_bond_length_angstrom": 2.202, "formation_energy_ev_per_atom": -3.166, "static_dielectric_constant": 17.739, "refractive_index": 2.015, "tauc_gap_ev": 4.842, "bulk_modulus_gpa": 70.563, "shear_modulus_gpa": 30.547, "electronic_dielectric_constant": 3.913, "hse06_gap_between_levels_at_gamma_ev": 4.838, "failures": [], "structure_from_the_learned_potential": {"cubic_cell_side_angstrom": 11.436, "positions_angstrom": {"O": [[5.499, 7.886, 6.896], [11.123, 3.653, 9.479], [7.174, 5.89, 3.51], [7.735, 2.569, 7.124], [0.154, 6.923, 3.241], [5.853, 4.397, 8.654], [2.318, 4.434, 8.151], [6.787, 6.796, 8.98], [3.431, 9.146, 5.895], [7.79, 3.559, 4.687], [2.383, 0.11, 7.848], [9.624, 9.988, 0.167], [6.102, 3.534, 2.521], [8.989, 7.433, 2.213], [10.189, 0.72, 6.505], [8.78, 9.749, 8.842], [7.75, 0.769, 4.469], [6.844, 0.358, 9.74], [1.557, 4.706, 3.363], [6.628, 5.335, 6.194], [2.628, 6.916, 1.884], [5.633, 0.691, 2.814], [3.969, 5.969, 6.421], [9.098, 5.177, 10.731], [0.244, 9.756, 6.798], [3.428, 1.08, 4.005], [1.19, 0.618, 5.139], [0.044, 0.291, 8.86], [6.122, 9.314, 9.91], [5.041, 7.972, 0.636], [3.947, 3.554, 3.672], [2.65, 9.855, 2.373], [11.39, 4.828, 0.68], [8.524, 5.151, 8.113], [2.475, 2.075, 10.157], [7.503, 3.052, 10.336], [8.983, 0.653, 10.858], [0.522, 0.731, 2.547], [5.227, 1.961, 0.421], [10.551, 7.3, 10.763], [5.429, 2.957, 5.459], [0.209, 7.227, 5.78], [1.139, 9.614, 4.233], [10.114, 3.466, 6.81], [7.411, 9.617, 2.914], [5.765, 0.41, 6.715], [2.039, 7.886, 7.736], [4.585, 5.891, 3.876], [0.144, 5.902, 8.35], [6.914, 11.018, 0.742], [9.456, 11.391, 2.475], [3.116, 10.58, 10.225], [0.916, 4.611, 5.853], [3.004, 1.101, 1.64], [3.43, 4.04, 1.255], [7.791, 1.788, 1.602], [0.597, 0.339, 11.354], [4.087, 6.365, 9.122], [1.61, 6.039, 10.431], [7.937, 8.291, 11.357], [10.434, 4.122, 3.601], [1.003, 2.247, 7.291], [2.505, 7.426, 4.433], [5.731, 8.163, 4.177], [8.444, 8.111, 5.172], [0.155, 8.794, 1.524], [10.317, 2.281, 1.061], [9.609, 5.693, 5.514], [6.442, 5.627, 11.19]], "Sr": [[10.269, 1.664, 4.266], [2.959, 2.654, 5.817], [1.255, 2.741, 0.863], [4.119, 3.856, 10.332], [4.54, 10.161, 8.018], [8.817, 4.25, 1.757], [9.385, 1.641, 8.672], [9.688, 7.883, 7.268], [4.43, 10.341, 0.745]], "Ta": [[7.469, 4.896, 9.719], [7.91, 10.215, 10.33], [0.468, 0.254, 6.972], [6.981, 1.491, 11.338], [0.365, 3.96, 7.624], [5.99, 4.423, 4.115], [9.935, 8.248, 0.786], [1.536, 8.221, 2.764], [4.411, 2.07, 2.42], [1.453, 8.554, 5.972], [1.971, 11.42, 3.407], [7.595, 7.806, 3.652], [2.201, 6.252, 8.695], [11.049, 5.381, 10.453], [3.145, 5.23, 2.679], [1.86, 0.398, 9.731], [7.518, 0.03, 2.655], [10.383, 0.493, 0.819], [11.344, 5.472, 4.454], [5.476, 6.074, 7.636], [4.361, 7.58, 5.288], [6.264, 7.593, 10.829], [6.725, 1.653, 5.861], [8.486, 4.425, 6.305]]}}, "structure_relaxed_by_dft": {"cubic_cell_side_angstrom": 11.289, "positions_angstrom": {"O": [[5.547, 7.87, 6.686], [11.089, 3.754, 9.333], [7.058, 5.728, 3.451], [7.668, 2.5, 7.165], [0.065, 6.824, 3.2], [5.77, 4.439, 8.598], [2.504, 4.345, 8.077], [6.926, 6.756, 8.794], [3.367, 9.164, 5.644], [7.703, 3.362, 4.701], [2.334, 0.059, 7.772], [9.397, 9.83, 0.157], [5.995, 3.431, 2.529], [8.835, 7.148, 2.025], [9.966, 0.744, 6.502], [8.551, 9.643, 8.618], [7.617, 0.621, 4.486], [6.6, 0.386, 9.585], [1.447, 4.581, 3.238], [6.595, 5.275, 6.103], [2.566, 6.763, 1.827], [5.54, 0.648, 2.769], [3.819, 6.087, 6.691], [9.082, 5.271, 10.674], [0.122, 9.575, 6.688], [3.396, 0.975, 3.977], [1.157, 0.498, 5.121], [0.003, 0.239, 8.822], [5.87, 9.235, 9.8], [4.935, 7.882, 0.786], [3.878, 3.478, 3.764], [2.51, 9.722, 2.26], [0.106, 5.006, 0.667], [8.532, 5.0, 8.051], [2.414, 2.043, 10.081], [7.478, 3.082, 10.279], [8.79, 0.602, 10.635], [0.449, 0.855, 2.546], [5.104, 1.955, 0.426], [10.452, 7.328, 10.239], [5.394, 2.908, 5.526], [0.219, 7.085, 5.727], [0.979, 9.438, 4.078], [10.123, 3.439, 6.697], [7.38, 9.427, 2.719], [5.459, 0.498, 6.677], [2.141, 7.976, 7.608], [4.497, 5.777, 4.072], [0.452, 5.922, 8.141], [6.79, 10.876, 0.706], [9.361, 11.246, 2.468], [3.056, 10.364, 10.14], [1.011, 4.569, 5.731], [2.882, 1.084, 1.645], [3.426, 3.949, 1.358], [7.715, 1.729, 1.59], [0.585, 0.222, 0.0], [4.315, 6.718, 9.238], [1.866, 5.97, 10.207], [7.712, 8.117, 11.01], [10.234, 4.014, 3.541], [1.024, 2.154, 7.231], [2.454, 7.284, 4.351], [5.617, 8.078, 3.961], [8.347, 8.007, 4.992], [0.051, 8.495, 1.293], [10.143, 2.301, 0.806], [9.457, 5.641, 5.421], [6.332, 5.605, 11.077]], "Sr": [[10.092, 1.641, 4.259], [3.238, 1.929, 6.167], [1.171, 2.801, 0.959], [4.04, 3.853, 10.274], [4.378, 9.923, 7.939], [8.609, 4.244, 1.738], [9.414, 1.869, 8.702], [9.482, 7.799, 7.178], [4.375, 10.254, 0.798]], "Ta": [[7.505, 4.923, 9.694], [7.718, 10.054, 10.144], [0.369, 0.19, 6.925], [6.843, 1.466, 11.158], [0.613, 3.937, 7.489], [5.891, 4.307, 4.149], [9.612, 8.006, 0.511], [1.398, 8.085, 2.568], [4.31, 2.06, 2.426], [1.404, 8.463, 5.798], [1.885, 11.275, 3.327], [7.502, 7.648, 3.482], [2.425, 6.282, 8.412], [11.156, 5.487, 10.25], [3.086, 5.159, 2.773], [1.81, 0.35, 9.691], [7.405, 0.012, 2.623], [10.178, 0.481, 0.784], [11.174, 5.374, 4.387], [5.589, 6.059, 7.553], [4.327, 7.578, 5.183], [5.794, 7.459, 10.574], [6.68, 1.585, 5.885], [8.475, 4.29, 6.259]]}}, "run_times": ["melt and quench on the learned potential PET-MAD-S 1.6 (with VASP's single points, to correct its pressure), 6 runs (102 to 104 atoms): 4,953 to 8,450 s each on 4 vCPUs (AMD EPYC).", "r²SCAN+rVV10 relaxation in VASP, 6 runs (102 to 104 atoms): 557 to 1,632 s each on 16 vCPUs (AMD EPYC, Intel Xeon).", "r²SCAN response to a field in VASP, 4 runs (102 to 104 atoms): 935 to 3,494 s each on 16 vCPUs (AMD EPYC, Intel Xeon).", "r²SCAN response to a field in VASP (again, by damped steps, as the Born charges had missed their sum rule) (102 atoms): 3,968 s on 16 vCPUs (AMD EPYC).", "r²SCAN+rVV10 force constants in VASP, 4 runs (102 to 104 atoms): 395 to 772 s each on 16 vCPUs (AMD EPYC, Intel Xeon).", "r²SCAN+rVV10 elastic constants in VASP, 5 runs (102 to 104 atoms): 896 to 1,693 s each on 16 vCPUs (AMD EPYC, Intel Xeon).", "HSE06 levels in VASP, 4 runs (102 to 104 atoms): 137 to 237 s each on 16 vCPUs (AMD EPYC, Intel Xeon).", "r²SCAN optical spectrum in VASP, 4 runs (102 to 104 atoms): 671 to 1,007 s each on 16 vCPUs (AMD EPYC, Intel Xeon).", "r²SCAN+rVV10 elastic constants in VASP, with no result: 1,144 s on 16 vCPUs (AMD EPYC)."]}